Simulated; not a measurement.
{"formula": "Ba2CaMoO6", "space_group": "C2/m", "property": "relaxed structure and formation energy", "method": {"name": "r²SCAN", "program": "dft", "known_error": "On oxides and halides in our tests, it missed measured formation enthalpies by 0.07 eV per atom and volumes by 1% on average. Its competing phases and elements may have used any of our builds. Put on one zero, their energies agreed within 0.13 meV per atom in nine of ten, but about one magnetic run in fifty ended in another state."}, "notes": ["A learned potential took the relaxation's first steps, and DFT finished it. No distortion of lower symmetry was looked for, except any that an order of spins or orbitals brings, so the crystal may be unstable against one.", "The hull is built from a list of measured and predicted phases of these elements, in the same method. Most of those were relaxed by a learned potential and then loosely by DFT, which in a few left the potential's cell as it was.", "In our tests the cohesive energies of 22 transition metals missed by 0.4 eV per atom on average, and a compound carries its elements' errors in proportion.", "A label such as O1 counts that element's sites, in the structure's order.", "The formation energy is relative to bcc Ba, fcc Ca, bcc Mo and O₂ molecules.", "The gap in r²SCAN is typically 20 to 30% too narrow, by our tests."], "values": {"formation_energy_eV_per_atom": -2.95, "energy_above_hull_meV_per_atom": 0, "cohesive_energy_eV_per_atom": 5.83, "band_gap_eV": 2.58, "gap_is_direct": false, "least_direct_gap_eV": 2.59, "density_g_per_cm3": 5.7, "volume_Å3_per_atom": 14.76, "magnetic_order": "none", "dimensions_of_bonding": 3, "is_polar": false, "nearest_neighbours_Å": {"Mo–O": 1.92, "Ca–O": 2.29, "Ba–O": 2.76}, "neighbours": {"Ba": "12 O at 2.76 to 3.20 Å [BaO₁₂ cuboctahedron]", "Ca": "6 O at 2.29 Å [CaO₆ octahedron]", "Mo": "6 O at 1.92 Å [MoO₆ octahedron]", "O1": "1 Mo at 1.92 Å, 1 Ca at 2.29 Å and 4 Ba (1 at 2.76, 2 at 2.98 and 1 at 3.20 Å)", "O2": "1 Mo at 1.92 Å, 1 Ca at 2.29 Å and 4 Ba at 2.85 to 3.10 Å"}, "shortest_distances_of_other_pairs_Å": {"Ba–Mo": 3.63, "Ba–Ca": 3.63}, "lowest_mixture_of_other_formulas": [{"formula": "Ba2MoO5", "space_group": "Pna2_1", "share_of_atoms": 0.8, "formation_energy_eV_per_atom": -2.823, "structure_is_by_analogy": true}, {"formula": "CaO", "space_group": "Fm-3m", "share_of_atoms": 0.2, "formation_energy_eV_per_atom": -3.219, "structure_is_from": "the Materials Project"}], "energy_above_that_mixture_meV_per_atom": -47}, "measured": ["Measured at an unlisted temperature, in space group Fm-3m: a = 8.380 Å (Day et al., Journal of Solid State Chemistry, 2011; COD 1563078). The relaxed volume is 0.3% larger. The relaxed crystal is less symmetric than the measured one: its cell's shape differs by strains of up to 0.4%, and its atoms are displaced by up to 0.23 Å.", "The measured highest Raman-active phonon that isn't an LO mode is 802 cm⁻¹, by Raman scattering, for the crystal whose published structure has space group Fm-3m (Liegeois-Duyckaerts and Tarte, Spectrochimica Acta Part A, 1974).", "Measured on Ba2CaMoO6 (Fm-3m): volume 14.71 Å³/atom (diffraction)."], "structure": {"cell": {"a": 10.265, "b": 5.923, "c": 5.954, "beta": 125.35}, "sites": [["Ba", "4i", 0.2498, 0, 0.7487], ["Ca", "2a", 0, 0, 0], ["Mo", "2d", 0, 0.5, 0.5], ["O", "4i", 0.2721, 0, 0.2339], ["O", "8j", 0.0197, 0.2708, 0.2925]], "relaxed_in": "r²SCAN", "before_relaxation": {"source": "a calculated one from the Open Quantum Materials Database", "space_group": "P2_1/c", "cell": {"a": 5.934, "b": 5.926, "c": 10.269, "beta": 125.25}, "sites": [["Ba", "4e", 0.2508, 0.0066, 0.75], ["Ca", "2a", 0, 0, 0], ["Mo", "2d", 0.5, 0, 0.5], ["O", "4e", 0.2352, 0.0024, 0.27], ["O", "4e", 0.2722, 0.7143, 0.0179], ["O", "4e", 0.3039, 0.2464, 0.5176]]}}, "notes_on_the_results": {"notes": ["The crystal's relaxation began in space group P2_1/c with 20 atoms in the primitive cell, and ended within 0.03 Å of the higher symmetry of space group C2/m.", "Through its 12 O, Ba shares faces with 6 Ba, 4 Ca and 4 Mo, and corners with 12 Ba. Through its 6 O, Ca shares faces with 8 Ba, and corners with 6 Mo. Through its 6 O, Mo shares faces with 8 Ba, and corners with 6 Ca.", "Another structure of this formula, a measured one (COD 1563078) in space group Fm-3m, lies 2 meV per atom above the crystal, which counts as a tie, and has nearly the same volume.", "No moments survive from a start with parallel spins.", "The band gap is indirect, from the zone-boundary point k = (0.5, 0.5, −0.5) to the zone-boundary point k = (1, 0, 0). The least direct gap lies at the zone-boundary point k = (1, 0, 0). Here k is in the reciprocal axes of the conventional cell."]}, "run_times": {"relaxation_and_ground_state": ["The learned potential PET-MAD, first guess at the structure, which DFT may not use (20 atoms): 18 s on 4 vCPUs (AMD EPYC).", "r²SCAN single point, 3 runs: from 14 s (10 atoms, 4×4×4 k-mesh, spin-polarised) to 33 s (20 atoms, 36 k-points, spin-polarised) on 4 vCPUs (Intel Xeon), summing to 69 s.", "r²SCAN relaxation, 2 runs (20 atoms): 9 s (36 k-points, 6 steps) and 20 s (140 k-points, 2 steps) on 16 vCPUs (Intel Xeon).", "r²SCAN relaxation (10 atoms, 4×4×4 k-mesh, 2 steps): 13 s on 4 vCPUs (Intel Xeon).", "r²SCAN single point with band energies, 3 runs (10 atoms, 4×4×4 k-mesh): from 11 s (bands at 26 k-points) to 15 s (bands at 135 k-points) on 4 vCPUs (Intel Xeon), summing to 39 s.", "Together these used 17 vCPU-minutes."]}}